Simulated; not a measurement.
{"formula": "Tl3MnIn3Br8", "space_group": "R-3m", "property": "magnetic ground state among collinear orders", "method": {"name": "r²SCAN+U+rVV10 (U = 1.7 eV on Mn)", "program": "dft", "known_error": "On oxides and halides with a U in our tests, it told rightly whether a magnet has a net moment or is an antiferromagnet in 158 of 184, missed measured ordered moments by 0.3 μB on average, and gave an order to 10 of 11 that really have none. Its competing phases and elements may have used any of our builds. Put on one zero, their energies agreed within 0.13 meV per atom in nine of ten, but about one magnetic run in fifty ended in another state."}, "notes": ["The moments are spins alone, and a site's is that within a sphere whose radius is about 0.4 of its atom's shortest bond.", "The values with spin–orbit coupling rest on a further run, with no atom moved and the spins started along c. All the others leave it out.", "In our tests on five chlorides and bromides, the gap in r²SCAN with a U was up to 1.5 eV too narrow.", "With spin–orbit coupling a gap in r²SCAN+U+rVV10 is usually too narrow, so it needn't be nearer the real one than the gap without."], "caution": "Some of these results are doubtful; see the notes after them.", "structure": {"cell": {"a": 9.193, "c": 22.561}, "sites": [["Tl", "9d", 0.5, 0, 0.5], ["Mn", "3a", 0, 0, 0], ["In", "9e", 0.5, 0, 0], ["Br", "6c", 0, 0, 0.251], ["Br", "18h", 0.1405, 0.8595, 0.0696]], "relaxed_in": "r²SCAN+U+rVV10 (U = 1.7 eV on Mn)", "starting_structure": "a calculated one from the Alexandria database"}, "values": {"magnetic_order": "antiferromagnetic", "kind_of_order_is_decided_in_this_method": true, "net_moment_μB_per_formula_unit": 0.0, "site_moments_μB": {"Mn": [4.59, -4.59]}, "with_spin_orbit": {"sizes_of_spin_moments_μB": {"Mn": 4.59}}, "without_it_on_the_same_k_points": {"sizes_of_spin_moments_μB": {"Mn": 4.59}}, "list_of_orders": [{"order": "the ground state's order (spins opposed in 2/3 of the Mn–Mn pairs at 9.20 Å)", "energy_meV_per_magnetic_atom": -0.5}, {"order": "spins opposed in half of the Mn–Mn pairs at 9.20 Å", "energy_meV_per_magnetic_atom": -0.4}, {"order": "parallel spins", "energy_meV_per_magnetic_atom": 0}]}, "ground_state": {"method": "r²SCAN+U+rVV10", "program": "dft", "energy_above_hull_meV_per_atom": 72}, "notes_on_the_results": {"notes": ["By their coarse meshes of k-points, the list's energies can be several meV off.", "Spins are opposed in 2/3 of the Mn–Mn pairs at 9.20 Å and in none at 13.01 Å. The spins form alternating (012) layers, 6.5 Å apart. With its spins parallel, the net moment is 5.00 μB per formula unit, which counts the spin outside the spheres too. The spins lie 9.2 Å or more apart and hardly couple, so they would be paramagnetic at all but the lowest temperatures.", "This is the lowest state found from four collinear starts. The list's distances and energies, per Mn, are from rougher runs with fewer k-points, on the structure relaxed from parallel spins. With the two compared states relaxed and with the full k-points, this state lies 0.5 meV per Mn below parallel spins.", "The ground state's band edges weren't searched for again with spin–orbit coupling, so its gap with that may be too wide."]}}